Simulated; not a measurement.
{"formula": "Sc2OI3", "space_group": "C2/m", "property": "electric field gradients and quadrupole couplings", "method": {"name": "r²SCAN+rVV10", "program": "dft", "known_error": "In our tests on 74 crystals, 83 quadrupole couplings of various elements lay typically 10% from the measured ones, and within 25% four times in five, though small ones can be far off."}, "notes": ["The gradients are for atoms at rest. Vzz is the tensor's principal value of largest size. A coupling is the size of eQVzz/h, for the isotope's tabulated quadrupole moment Q (Stone, IAEA, INDC(NDS)-0833, 2021). A site's number counts its element's sites in the structure's order.", "Spin–orbit coupling is left out, which can move the gradients at and beside I. In our tests it moved some heavy elements' by next to nothing, and Bi's in Bi₂Se₃ by over half."], "caution": "The crystal's structure or ground state is in some doubt; see the notes after the results.", "values": {"sites": {"Sc1": {"Vzz_1e21_V_per_m2": 3.01, "asymmetry": 0.09, "isotope": "45Sc", "quadrupole_coupling_size_MHz": 16.0, "highest_NQR_line_MHz": 3.43}, "Sc2": {"Vzz_1e21_V_per_m2": -5.5, "asymmetry": 0.78, "isotope": "45Sc", "quadrupole_coupling_size_MHz": 29.3, "highest_NQR_line_MHz": 5.86}, "O": {"Vzz_1e21_V_per_m2": 0.31, "asymmetry": 0.74, "isotope": "17O", "quadrupole_coupling_size_MHz": 0.191, "highest_NQR_line_MHz": 0.053}, "I1": {"Vzz_1e21_V_per_m2": -8.15, "asymmetry": 0.06, "Vzz_axis": "at 87° to its shortest bond (to Sc)", "isotope": "127I", "quadrupole_coupling_size_MHz": 135, "highest_NQR_line_MHz": 40.6}, "I2": {"Vzz_1e21_V_per_m2": 15.9, "asymmetry": 0.22, "Vzz_axis": "at 36° to its shortest bond (to Sc)", "isotope": "127I", "quadrupole_coupling_size_MHz": 265, "highest_NQR_line_MHz": 78.7}, "I3": {"Vzz_1e21_V_per_m2": 15.1, "asymmetry": 0.21, "Vzz_axis": "at 36° to its shortest bond (to Sc)", "isotope": "127I", "quadrupole_coupling_size_MHz": 251, "highest_NQR_line_MHz": 74.5}}}, "structure": {"cell": {"a": 18.465, "b": 3.828, "c": 10.501, "beta": 110.88}, "sites": [["Sc", "4i", 0.0731, 0, 0.4693], ["Sc", "4i", 0.4274, 0, 0.2652], ["O", "4i", 0.0439, 0, 0.641], ["I", "4i", 0.141, 0, 0.9571], ["I", "4i", 0.3006, 0, 0.3664], ["I", "4i", 0.4193, 0, 0.7482]], "relaxed_in": "r²SCAN+rVV10", "starting_structure": "a calculated one from the Open Quantum Materials Database"}, "ground_state": {"method": "r²SCAN+rVV10", "program": "dft", "energy_above_hull_meV_per_atom": 7, "magnetic_order": "none"}, "notes_on_the_results": {"notes": ["By Löwdin's projections, I1's p orbital along the axis of Vzz holds 1.87 electrons, and the two across it 1.77 each on average; I2's p orbital along the axis of Vzz holds 1.72 electrons, and the two across it 1.80 each on average; I3's p orbital along the axis of Vzz holds 1.70 electrons, and the two across it 1.79 each on average. These counts move charge from anions to cations, so they compare only between sites with like neighbours, and to about 0.03 electron. In our tests an imbalance of under 0.2 electron followed the gradient poorly.", "The remaining notes are on the crystal's structure and ground state.", "In r²SCAN+rVV10, a gap as narrow as this crystal's is often half the real one, or less."]}, "run_times": {"this_property": ["r²SCAN+rVV10 single point with electric field gradients (12 atoms, 120 k-points): 19 s on 16 vCPUs (Intel Xeon).", "r²SCAN+rVV10 single point (12 atoms, 120 k-points): 14 s on 16 vCPUs (Intel Xeon).", "Together these used 8.8 vCPU-minutes."]}}